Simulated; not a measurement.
{"formula": "V2AlC", "space_group": "P6_3/mmc", "property": "the elastic constants, and the bulk, shear and Young's moduli", "method": {"name": "small strains, starting from the crystal as relaxed in optB88-vdW", "program": "VASP 6.6.1", "run_in": "optB88-vdW", "as_run": ["VASP strained the relaxed crystal, in optB88-vdW."], "in_general": "The cell is strained slightly along each independent direction, its atoms are relaxed, and the elastic constants are read from the stresses, in the ground state's own method and magnetic order. The moduli are Hill's means for a dense polycrystal at 0 K. They say how a perfect crystal gives at first, and nothing of when it yields or breaks. Our DFT code, VASP or ABINIT gives the forces and stresses, and our own scripts fit the constants to them. Outside our DFT code they also relax the atoms, and they correct VASP's stress for its cutoff."}, "notes": ["VASP strained the relaxed crystal, in optB88-vdW."], "values": {"bulk_modulus_in_GPa": 172, "shear_modulus_in_GPa": 129, "Young's_modulus_in_GPa": 310}, "structure": {"cell": {"a": 2.908, "c": 13.088}, "sites": [["V", "4f", "1/3", "2/3", 0.5857], ["Al", "2c", "1/3", "2/3", 0.25], ["C", "2a", 0, 0, 0]], "relaxed_in": "optB88-vdW", "starting_structure": "a calculated one from the Materials Project"}, "notes_on_the_results": {"notes": ["Elastic constants in GPa (atoms relaxed under strains of about 2%, x along a and y in the plane of a and b): C₁₁ = 331, C₁₂ = 73.0, C₁₃ = 106, C₃₃ = 318, C₄₄ = 146.", "A polycrystal, by Hill's mean: bulk modulus 172 GPa, shear modulus 129 GPa, Young's modulus 310 GPa, Poisson's ratio 0.20."]}, "run_times": {"this_calculation": ["The learned potential PET-OMat, finite-difference Hessian to precondition DFT's relaxation, 4 runs (8 atoms): 9 s each on 4 vCPUs (AMD EPYC), summing to 36 s.", "VASP, optB88-vdW relaxation in a fixed cell for the elastic constants, 4 runs (8 atoms, 3,174 k-points, 3 steps): 8.3 to 49 min each on 16 vCPUs, summing to 1.7 h.", "Together these used 27 vCPU-hours."]}}